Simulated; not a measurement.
{"formula": "KCu2H3S2O10", "space_group": "C2/m", "property": "dielectric response", "method": {"name": "r²SCAN finite displacements for the vibrations and the Born charges, by forces and Berry phases, and HSE06 perturbation theory for the electronic permittivity, at 0 K, in its magnetic order", "program": "dft", "known_error": "In our tests of this method on magnetic insulators in which HSE06 gave a value, most of them with a U, the electronic permittivity was typically 5% from the measured one (12 crystals, whose mean errors reached 10%), and the static one typically 7% (15, many measured at room temperature, whose mean errors reached 21%), but no tested crystal was molecular or hydrogen-bonded."}, "notes": ["Perturbation theory here doesn't take r²SCAN with spin, so the electronic permittivity is HSE06's, on the same structure.", "The indices and the reflectance, at normal incidence, hold well below the gap and above the vibrations, and the polarisability is by Clausius and Mossotti's relation. A single permittivity is a mean over directions, and the single index and the reflectance follow from the mean electronic permittivity. The principal indices are listed lowest first, and the birefringence is their spread.", "Tensors have x along a and y in the plane of a and b, and a Born tensor is that of the atom at its site's listed position, with a row for each direction of the field. An element's sites are numbered in the structure's order.", "The listed frequencies are harmonic, at Γ and transverse, with each degenerate set given once, and a negative one is imaginary. Stability away from Γ wasn't calculated.", "The remaining notes are on the crystal's structure and ground state.", "r²SCAN can choose the wrong magnetic order, or give one to a crystal that really has none."], "caution": "Some of these results are doubtful; see the notes after them.", "structure": {"cell": {"a": 8.958, "b": 6.248, "c": 7.71, "beta": 118.23}, "sites": [["K", "2a", 0, 0, 0], ["Cu", "4f", 0.25, 0.25, 0.5], ["H", "2c", 0, 0, 0.5], ["H", "4i", 0.202, 0, 0.7152], ["S", "4i", 0.4211, 0, 0.2115], ["O", "4i", 0.1531, 0, 0.5718], ["O", "4i", 0.3138, 0, 0.9993], ["O", "4i", 0.318, 0, 0.315], ["O", "8j", 0.031, 0.3041, 0.2699]], "relaxed_in": "r²SCAN", "starting_structure": "a calculated one from the Materials Cloud three-dimensional crystals database, as copied in the data set Massive Atomic Diversity"}, "values": {"static_permittivity": null, "electronic_permittivity": 2.75, "ionic_permittivity": null, "refractive_index": 1.66, "principal_refractive_indices": [1.621, 1.641, 1.712], "birefringence": 0.091, "reflectance_below_the_gap": 0.061, "electronic_polarisability_Å3_per_formula_unit": 16.7, "static_permittivity_tensor": null, "electronic_permittivity_tensor": [[2.79, 0, 0.15], [0, 2.69, 0], [0.15, 0, 2.77]], "born_charges_e": [{"site": "K", "mean": 1.27, "tensor": [[1.27, 0, 0.09], [0, 1.24, 0], [0.1, 0, 1.28]]}, {"site": "Cu", "mean": 2.03, "tensor": [[2.07, -0.21, 0.04], [-0.05, 2.22, -0.59], [0.13, -0.2, 1.79]]}, {"site": "H1", "mean": 1.06, "tensor": [[2.44, 0, 1.08], [0, 0.24, 0], [0.59, 0, 0.5]]}, {"site": "H2", "mean": 0.56, "tensor": [[0.33, 0, -0.04], [0, 0.31, 0], [0.01, 0, 1.05]]}, {"site": "S", "mean": 3.86, "tensor": [[4.15, 0, -0.24], [0, 3.91, 0], [0.37, 0, 3.52]]}, {"site": "O1", "mean": -1.34, "tensor": [[-1.85, 0, -0.23], [0, -1.23, 0], [-0.08, 0, -0.95]]}, {"site": "O2", "mean": -1.54, "tensor": [[-1.14, 0, -0.21], [0, -0.96, 0], [-0.29, 0, -2.52]]}, {"site": "O3", "mean": -1.6, "tensor": [[-2.34, 0, 0.81], [0, -1.12, 0], [0.47, 0, -1.34]]}, {"site": "O4", "mean": -1.56, "tensor": [[-1.54, 0.75, -0.35], [0.74, -1.93, 0.42], [-0.48, 0.42, -1.22]]}], "infrared_active_frequencies_cm-1": [-618, 60, 114, 123, 128, 154, 157, 168, 195, 201, 201, 281, 295, 318, 418, 467, 483, 552, 582, 611, 641, 867, 912, 975, 1004, 1073, 1196, 1325, 1689, 3529], "permittivity_that_each_adds": null, "other_optical_frequencies_cm-1": [131, 138, 161, 165, 231, 242, 368, 385, 441, 467, 587, 618, 629, 659, 907, 978, 1030, 1031, 1063, 1215, 3537], "highest_polar_longitudinal_frequency_cm-1": 3559}, "ground_state": {"method": "r²SCAN", "program": "dft", "energy_above_hull_meV_per_atom": 0, "magnetic_order": "antiferromagnetic"}, "notes_on_the_results": {"notes": ["The static permittivity is too unsure to count as a result. A vibration at Γ is imaginary, at 618i cm⁻¹, so in r²SCAN the crystal would distort, unless zero-point motion or heat holds it. The ions' response holds only at a minimum. Moving the atoms along the vibration at 618i cm⁻¹ would lower the space group to Cm. From the electrons and the real vibrations alone, the static permittivity would be 7.03 along b, and from 5.44 to 7.00 in the plane of a and c, with a mean of 6.49. That leaves out a polar vibration that came out imaginary or at zero, so a real crystal's value may be far higher for a field along that vibration's dipole.", "The lowest optical vibration's kinetic energy is 77% H, 13% O and 10% Cu, and the highest one's 94% H.", "By site, the lowest vibration's kinetic energy is 75% H1, 12% O1 and 10% Cu.", "A proton lies in a short hydrogen bond, which harmonic vibrations describe poorly.", "The structure's symmetry forbids piezoelectricity.", "For comparison, the crystal was relaxed again and calculated wholly in PBEsol, with a U of 7 eV on Cu. Its volume there is 0.6% smaller. Its gap on the k-mesh is then 2.06 eV. That gives a mean electronic permittivity of 3.23 and no firm static one, with the lowest vibration at 279i cm⁻¹. That relaxation, and any run in PBEsol with phonons or Berry phases, count in this record's times, but not in its values.", "The remaining notes are on the crystal's structure and ground state.", "In rougher runs, whose k-points may differ, another magnetic order lies only 2.0 meV per Cu above the one that is given, and has a gap in r²SCAN that is about 0.3 eV narrower.", "Without a U, the gap in r²SCAN of a compound with moments on an open d shell can be several times too narrow."]}, "run_times": {"this_property": ["r²SCAN finite-difference Γ-point phonons with their ground state (18 atoms, 84 k-points, spin-polarised): 5.3 min on 16 vCPUs (AMD EPYC).", "r²SCAN single point with Berry-phase polarisation, 34 runs (18 atoms, 6×6×6 k-mesh, spin-polarised): 12 to 96 s each on 16 vCPUs, summing to 22 min.", "HSE06 single point (18 atoms, 30 k-points, spin-polarised): 19 s on 16 vCPUs (AMD EPYC).", "HSE06 DFPT permittivity and Born charges with their ground state (18 atoms, 30 k-points, further k-points of its own for the field's response, spin-polarised): 5.3 min on 32 vCPUs (Intel Xeon).", "PBEsol+U single point, 4 runs (18 atoms, spin-polarised): from 11 s (32 k-points, light settings) to 19 s (60 k-points) on 4 vCPUs (AMD EPYC), summing to 58 s.", "PBEsol+U single point (18 atoms, 245 k-points, spin-polarised): 22 s on 16 vCPUs (AMD EPYC).", "PBEsol+U search for the lowest filling of the orbitals, 2 runs (18 atoms, 16 k-points, spin-polarised, light settings): 9 to 12 s each on 4 vCPUs (AMD EPYC).", "PBEsol+U relaxation (18 atoms, 60 k-points, spin-polarised, 7 steps): 17 s on 16 vCPUs (AMD EPYC).", "PBEsol+U single point with band energies, 2 runs (18 atoms, 245 k-points, spin-polarised): 24 s (bands at 216 k-points) and 33 s (bands at 120 k-points) on 16 vCPUs (AMD EPYC).", "PBEsol+U DFPT Γ-point phonons, permittivity and Born charges with their ground state (18 atoms, 84 k-points, further k-points of its own for the field's response, spin-polarised): 2.2 min on 16 vCPUs (Intel Xeon).", "Together these used 11 vCPU-hours."]}}